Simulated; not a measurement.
{"formula": "Ba3AgSn3", "space_group": "C2/m", "property": "band gap", "method": {"name": "HSE06, without phonons or spin–orbit coupling", "program": "dft", "known_error": "In our tests HSE06 closed several narrow gaps, of up to 0.3 eV, and an optical one of 0.75 eV. A zero can also be false where the real crystal has a lower symmetry."}, "values": {"band_gap_eV": 0.0, "band_gap_with_spin_orbit_eV": null}, "structure": {"cell": {"a": 12.57, "b": 5.137, "c": 16.887, "beta": 110.57}, "sites": [["Ba", "4i", 0.0328, 0, 0.2728], ["Ba", "4i", 0.1748, 0, 0.5793], ["Ba", "4i", 0.3183, 0, 0.8913], ["Ag", "4i", 0.3939, 0, 0.1206], ["Sn", "4i", 0.0702, 0, 0.9499], ["Sn", "4i", 0.3274, 0, 0.2702], ["Sn", "4i", 0.4649, 0, 0.575]], "relaxed_in": "r²SCAN", "starting_structure": "a calculated one from the Alexandria database"}, "ground_state": {"method": "r²SCAN", "program": "dft", "energy_above_hull_meV_per_atom": 22, "band_gap_eV": 0.0, "band_gap_with_spin_orbit_eV": 0.0, "magnetic_order": "none"}, "notes_on_the_results": {"notes": ["HSE06 with spin–orbit coupling wasn't run, since so plain a metal would have no gap with it either."]}, "run_times": {"this_property": ["HSE06 single point with band energies (14 atoms, 40 k-points, bands at 8 k-points): 25 s on 32 vCPUs (AMD EPYC)."]}}